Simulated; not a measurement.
{"formula": "Pd6AgAu2", "space_group": "C2/m", "property": "electric field gradients and quadrupole couplings", "method": {"name": "r²SCAN", "program": "our DFT code", "known_error": "These runs use's own PAW data, which differ from the ground state's."}, "notes": ["The gradients are for atoms at rest. Vzz is the tensor's principal value of largest size. A coupling is the size of eQVzz/h, for the isotope's tabulated quadrupole moment Q (Stone, IAEA, INDC(NDS)-0833, 2021). A site's number counts its element's sites in the structure's order.", "Spin–orbit coupling is left out, which can move the gradients at and beside Au. In our tests it moved some heavy elements' by next to nothing, and Bi's in Bi₂Se₃ by over half."], "caution": "Some of these results are doubtful; see the notes after them.", "values": {"sites": {"Pd1": {"Vzz_1e21_V_per_m2": 2.32, "asymmetry": 0.53, "isotope": "105Pd", "quadrupole_coupling_size_MHz": 37.0, "highest_NQR_line_MHz": 10.6}, "Pd2": {"Vzz_1e21_V_per_m2": -3.74, "asymmetry": 0.08, "isotope": "105Pd", "quadrupole_coupling_size_MHz": 59.8, "highest_NQR_line_MHz": 17.9}, "Pd3": {"Vzz_1e21_V_per_m2": -2.9, "asymmetry": 0.43, "isotope": "105Pd", "quadrupole_coupling_size_MHz": 46.3, "highest_NQR_line_MHz": 13.4}, "Ag": {"Vzz_1e21_V_per_m2": 0.16, "asymmetry": 0.31}, "Au": {"Vzz_1e21_V_per_m2": -2.08, "asymmetry": 0.52, "Vzz_axis": "at 44° to its shortest bond (to Pd)", "isotope": "197Au", "quadrupole_coupling_size_MHz": 27.5, "highest_NQR_line_MHz": 14.4}}}, "structure": {"cell": {"a": 8.948, "b": 3.924, "c": 8.487, "beta": 108.37}, "sites": [["Pd", "4i", 0.0016, 0, 0.664], ["Pd", "4i", 0.333, 0, 0.1126], ["Pd", "4i", 0.3346, 0, 0.4459], ["Ag", "2a", 0, 0, 0], ["Au", "4i", 0.3323, 0, 0.775]], "relaxed_in": "r²SCAN", "starting_structure": "a calculated one from the Alexandria database"}, "ground_state": {"method": "r²SCAN", "program": "our DFT code", "energy_above_hull_meV_per_atom": 7, "magnetic_order": "none"}, "notes_on_the_results": {"notes": ["By Löwdin's projections in our DFT code, Au's d orbitals hold 9.73 electrons, and dxy + dx²−y² − (dxz + dyz)/2 − dz² is +0.01, with z along the axis of Vzz. These counts move charge from anions to cations, so they compare only between sites with like neighbours, and to about 0.03 electron. A positive imbalance makes Vzz more positive, but uneven p orbitals, which aren't counted, often outweigh it.", "The gradient at Pd1, Pd2 and Pd3 is what is left of large parts that cancel. In our repeats of gradients over 0.3 × 10²¹ V/m² that passed our other checks, our DFT code's and VASP's sizes differed by over a quarter at 3 of 36 sites of Pd.", "The gradient at Au is less sure than the known error says. Those of linear gold(I) were 11 to 38% too small, and those of square-planar gold(III) up to 1.9 mm/s off, most of all where the measured one is near zero.", "At Pd1, Pd2, Pd3 and Ag, a coarser mesh of k-points may change the gradient by up to a quarter, or by 0.04 × 10²¹ V/m² where it is small."]}, "run_times": {"this_property": ["Our DFT code, r²SCAN single point with electric field gradients (9 atoms, 2,904 k-points): 98 s on 16 vCPUs (Intel Xeon).", "Our DFT code, r²SCAN single point with electric field gradients on a coarser k-mesh as a check (9 atoms, 1,512 k-points): 22 s on 16 vCPUs (Intel Xeon).", "Our DFT code, r²SCAN single point (9 atoms, 675 k-points): 20 s on 16 vCPUs (AMD EPYC).", "Together these used 37 vCPU-minutes."]}}